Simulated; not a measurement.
{"formula": "C22H18CoN2O10", "space_group": "P-1", "property": "Bader charges", "method": {"name": "r²SCAN+rVV10, with Bader's analysis of the density", "program": "our DFT code", "known_error": "In our tests on over 100 crystals, our DFT code's and VASP's mean charges of an element differed by 0.01 e in the median, and by about 0.3 e at most, in perchlorates, where our DFT code's match a calculation with all the electrons."}, "notes": ["Sites are numbered by element in the order of the structure's list, and are given only where an element's atoms differ by 0.05 e or more.", "A Bader charge is not an oxidation state: in a salt it's usually smaller, and in an alloy it also counts how the atoms share the space.", "Our own script averages the atoms' charges, and gives any maximum of the density on a bond between two like atoms of a non-metal or metalloid to those atoms.", "The remaining notes are on the crystal's structure and ground state.", "Without a U, the gap in r²SCAN+rVV10 of a compound with moments on an open d shell can be several times too narrow.", "r²SCAN+rVV10 can choose the wrong magnetic order, or give one to a crystal that really has none."], "caution": "The crystal's structure or ground state is in some doubt; see the notes after the results.", "structure": {"cell": {"a": 6.819, "b": 8.277, "c": 8.916, "alpha": 104.71, "beta": 90.8, "gamma": 103.54}, "sites": [["N", "2i", 0.028, 0.8465, 0.153], ["H", "2i", 0.0715, 0.6732, 0.6242], ["H", "2i", 0.1131, 0.388, 0.9968], ["H", "2i", 0.1232, 0.554, 0.8029], ["H", "2i", 0.156, 0.0665, 0.3231], ["H", "2i", 0.1765, 0.9205, 0.5302], ["H", "2i", 0.3138, 0.863, 0.8867], ["H", "2i", 0.3081, 0.0237, 0.8248], ["H", "2i", 0.4292, 0.1843, 0.4366], ["H", "2i", 0.4458, 0.6626, 0.049], ["Co", "1a", 0, 0, 0], ["C", "2i", 0.0265, 0.5856, 0.509], ["C", "2i", 0.0278, 0.6683, 0.3836], ["C", "2i", 0.0489, 0.325, 0.8789], ["C", "2i", 0.0531, 0.417, 0.7693], ["C", "2i", 0.1038, 0.9282, 0.2992], ["C", "2i", 0.1099, 0.8459, 0.4152], ["C", "2i", 0.3863, 0.2872, 0.1799], ["C", "2i", 0.4491, 0.4028, 0.343], ["C", "2i", 0.4576, 0.3232, 0.4619], ["C", "2i", 0.4948, 0.5835, 0.383], ["C", "2i", 0.4965, 0.315, 0.7335], ["O", "2i", 0.2006, 0.2219, 0.1497], ["O", "2i", 0.2236, 0.9305, 0.8614], ["O", "2i", 0.4185, 0.5933, 0.1287], ["O", "2i", 0.4139, 0.1608, 0.7023], ["O", "2i", 0.4762, 0.7415, 0.9096]], "relaxed_in": "r²SCAN+rVV10", "starting_structure": "a measured one from the Crystallography Open Database"}, "values": {"mean_charges_e": {"N": -1.33, "H": 0.28, "Co": 1.45, "C": 0.4, "O": -1.26}, "charges_of_unlike_sites_e": {"H1": 0.09, "H2": 0.11, "H3": 0.09, "H4": 0.09, "H5": 0.1, "H6": 0.64, "H7": 0.64, "H8": 0.09, "H9": 0.66, "C1": -0.03, "C2": -0.01, "C3": 0.51, "C4": -0.03, "C5": 0.52, "C6": -0.03, "C7": 1.78, "C8": -0.02, "C9": -0.01, "C10": 0.0, "C11": 1.69, "O1": -1.26, "O2": -1.26, "O3": -1.23, "O4": -1.25, "O5": -1.29}, "mean_basin_volumes_Å3": {"N": 13.3, "H": 4.2, "Co": 9.5, "C": 8.9, "O": 16.2}}, "ground_state": {"method": "r²SCAN+rVV10", "program": "our DFT code", "energy_above_hull_meV_per_atom": 185, "magnetic_order": "ferromagnetic", "kind_of_order_is_decided_in_this_method": false}, "notes_on_the_results": {"notes": ["The remaining notes are on the crystal's structure and ground state.", "The magnetic order is undecided, since the lowest states are too close to rank with confidence."]}, "run_times": {"this_property": ["Our DFT code, r²SCAN+rVV10 single point with Bader charges (53 atoms, 96 k-points, spin-polarised): 2.8 min on 16 vCPUs (AMD EPYC)."]}}